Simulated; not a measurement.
{"material": "amorphous Sr₀.₇Ge₀.₃O₁.₃ on Si", "family": "amorphous insulators on silicon, germanium and other cubic channels", "design": {"channel": "Si", "host": "Sr", "guest": "Ge", "share": 0.3, "nitrogen": 0}, "what": "one cell of amorphous Sr₀.₇Ge₀.₃O₁.₃", "formula": "Sr32Ge14O60", "method": "Quenched from the melt with the learned potential PET-MAD, which also gave the vibrations, and relaxed with its cell in r²SCAN (our DFT code). The gap with vibrations is from one snapshot, so its difference from the gap at rest is noisy. A gap is at Γ. It passes over one filled level for every 20 anions, and up to as many empty ones that are spread over fewer than ten atoms. Our DFT code is version 0.2.0, and VASP is version 6.6.1, in our patched build r10. PET-MAD gives forces in two ways, as the gradient of its energy and by a quicker direct prediction, which needn't agree with it. This cell was quenched with the gradient, and the glasses in the method's own check against measurements with the direct forces. The optical permittivity is from r²SCAN in VASP.", "check_against_measurements": {"summary": "This method failed its check, against internal photoemission from one group on 12 channels and photoemission from seven groups on silicon. Between channels, a change in the insulator's conduction edge over the channel's valence edge was 0.68 eV off (root mean square), where 0.5 was allowed and predicting no change gives 0.70. A change of insulator was 0.69 eV off for electrons, against 0.64, and 0.87 for holes, against 0.92. Without silica, both were about twice as far off as predicting no change. Against internal photoemission, the conduction edges of insulators other than silica lay 0.5 eV too low on silicon, on average, and 0.5 eV too high on germanium. Barriers for holes were 0.7 eV too high on average, and Al₂O₃'s and HfO₂'s on silicon 0.9 to 2.3 eV too high. Nine of the alloy channels weren't compared, SiGe among them. The channel's gap, which the barrier for electrons subtracts, is unchecked, as are the density, the permittivity and the bonds.", "properties": {}}, "caveats": ["By our own rule, a cell is partly crystallised if its cations' strongest Bragg peak is over half a perfect crystal's. Glassy ones have 0.15 to 0.4 of it, and some lie between.", "The hybrid's gaps of these glasses can miss those of real films by about 2 eV either way. Silica's is 9.9 eV against a measured 8.9 (Afanas'ev and Stesmans, 2000)."], "quench_ps": 13.8, "partly_crystallised": false, "density_g_cm3": 4.321, "optical_permittivity_zz": 3.004, "gap_ev": {"r2scan": 2.79, "hse06": 3.782, "dielectric_dependent_pbe0": 5.251, "dielectric_dependent_pbe0_with_vibrations": 4.859}, "cations": {"Ge": {"anions_around": 4.0, "median_bond_angstrom": 1.763}, "Sr": {"anions_around": 5.969, "median_bond_angstrom": 2.559}}, "largest_force_left_ev_angstrom": 0.159, "structure_from_learned_potential": {"lattice_angstrom": [[12.434, 0.0, 0.0], [0.0, 12.434, 0.0], [0.0, 0.0, 12.434]], "sites_fractional": [["O", 0.4073, 0.8462, 0.0093], ["Ge", 0.7438, 0.1912, 0.4201], ["Sr", 0.3867, 0.9123, 0.2278], ["Sr", 0.2342, 0.1117, 0.5936], ["Ge", 0.9436, 0.433, 0.0871], ["Ge", 0.1414, 0.1822, 0.8562], ["O", 0.645, 0.237, 0.5123], ["O", 0.9765, 0.6023, 0.5993], ["O", 0.608, 0.7967, 0.3669], ["O", 0.0851, 0.9334, 0.0387], ["O", 0.3837, 0.6478, 0.5257], ["O", 0.094, 0.2925, 0.7709], ["Sr", 0.4984, 0.0772, 0.47], ["Sr", 0.8139, 0.239, 0.1857], ["O", 0.6985, 0.5341, 0.5493], ["Sr", 0.9006, 0.295, 0.8831], ["Ge", 0.8875, 0.9768, 0.2229], ["Sr", 0.8881, 0.7379, 0.7099], ["Ge", 0.9835, 0.6829, 0.4811], ["Ge", 0.0169, 0.2822, 0.6477], ["O", 0.1516, 0.9328, 0.608], ["O", 0.7236, 0.6499, 0.7647], ["O", 0.1865, 0.0908, 0.4012], ["O", 0.4051, 0.3694, 0.1392], ["O", 0.5848, 0.9784, 0.6207], ["Ge", 0.6673, 0.8336, 0.2471], ["Sr", 0.1415, 0.6167, 0.2785], ["O", 0.9442, 0.4789, 0.9538], ["O", 0.2344, 0.099, 0.7938], ["Sr", 0.6581, 0.0372, 0.0514], ["O", 0.4654, 0.4406, 0.496], ["O", 0.0577, 0.3761, 0.5492], ["Sr", 0.0774, 0.1212, 0.0987], ["O", 0.2401, 0.5311, 0.9765], ["O", 0.3165, 0.5638, 0.2252], ["Sr", 0.1616, 0.539, 0.5857], ["O", 0.9371, 0.6021, 0.3754], ["Sr", 0.6432, 0.4601, 0.0616], ["Sr", 0.1964, 0.3944, 0.0962], ["O", 0.2706, 0.0613, 0.1785], ["O", 0.394, 0.1774, 0.3217], ["Sr", 0.8875, 0.6496, 0.1985], ["O", 0.2003, 0.2327, 0.9748], ["Sr", 0.9028, 0.9374, 0.9143], ["Sr", 0.1905, 0.8857, 0.4258], ["O", 0.4965, 0.7177, 0.8472], ["O", 0.969, 0.2931, 0.0789], ["O", 0.8494, 0.0294, 0.0973], ["O", 0.0394, 0.4924, 0.1707], ["Sr", 0.5371, 0.3245, 0.6452], ["Sr", 0.6422, 0.8486, 0.7626], ["O", 0.6108, 0.7342, 0.5909], ["O", 0.1768, 0.2502, 0.2436], ["O", 0.6282, 0.2098, 0.7834], ["O", 0.6648, 0.1804, 0.3011], ["O", 0.3868, 0.9004, 0.7702], ["Sr", 0.3685, 0.1951, 0.0717], ["Sr", 0.2924, 0.6894, 0.0668], ["O", 0.4176, 0.1751, 0.613], ["Ge", 0.2597, 0.1454, 0.2938], ["Sr", 0.1678, 0.9006, 0.7987], ["O", 0.3189, 0.4838, 0.6818], ["O", 0.5498, 0.4927, 0.251], ["O", 0.9144, 0.8018, 0.5077], ["Sr", 0.08, 0.626, 0.9191], ["O", 0.3774, 0.9246, 0.4239], ["O", 0.7014, 0.9008, 0.9354], ["O", 0.5268, 0.5376, 0.6901], ["O", 0.0413, 0.16, 0.5849], ["O", 0.0175, 0.12, 0.8906], ["O", 0.5164, 0.149, 0.9623], ["Ge", 0.4318, 0.5044, 0.171], ["Sr", 0.7267, 0.8814, 0.4988], ["Sr", 0.9687, 0.981, 0.5776], ["Sr", 0.7364, 0.1074, 0.6641], ["O", 0.2624, 0.7386, 0.8716], ["O", 0.0086, 0.7902, 0.8384], ["O", 0.7142, 0.7241, 0.1724], ["Sr", 0.4023, 0.5281, 0.8667], ["O", 0.0677, 0.704, 0.1018], ["O", 0.8446, 0.2875, 0.3886], ["O", 0.9528, 0.0884, 0.2754], ["O", 0.7742, 0.9218, 0.2918], ["O", 0.8166, 0.4552, 0.1467], ["Sr", 0.864, 0.4475, 0.5151], ["Ge", 0.5998, 0.2547, 0.9134], ["Ge", 0.3884, 0.8042, 0.8734], ["Sr", 0.4348, 0.8291, 0.5817], ["O", 0.7142, 0.2616, 0.0002], ["O", 0.8252, 0.9322, 0.7025], ["O", 0.7976, 0.0747, 0.4806], ["O", 0.882, 0.3005, 0.6831], ["O", 0.4785, 0.5838, 0.0606], ["O", 0.5763, 0.9052, 0.1674], ["Ge", 0.4163, 0.5307, 0.5933], ["Ge", 0.0894, 0.8391, 0.139], ["O", 0.9719, 0.8593, 0.2247], ["O", 0.2036, 0.8167, 0.223], ["Ge", 0.6472, 0.6122, 0.6549], ["Sr", 0.036, 0.2246, 0.3902], ["Sr", 0.5145, 0.3224, 0.347], ["Sr", 0.5909, 0.7606, 0.0183], ["Sr", 0.451, 0.0812, 0.7723], ["Sr", 0.5646, 0.6131, 0.4107], ["O", 0.1238, 0.6928, 0.4562], ["O", 0.5403, 0.3814, 0.9089]]}, "structure_after_r2scan": {"lattice_angstrom": [[11.884, -0.542, -0.559], [-0.542, 12.365, 0.068], [-0.559, 0.068, 12.553]], "sites_fractional": [["O", 0.3569, 0.7987, 0.9708], ["Ge", 0.7395, 0.1935, 0.4094], ["Sr", 0.3819, 0.9228, 0.2444], ["Sr", 0.2537, 0.2236, 0.629], ["Ge", 0.9736, 0.4661, 0.0853], ["Ge", 0.1449, 0.1772, 0.8658], ["O", 0.6549, 0.2594, 0.4952], ["O", 0.9679, 0.6082, 0.5993], ["O", 0.5922, 0.7812, 0.3546], ["O", 0.0836, 0.9473, 0.0396], ["O", 0.3252, 0.6124, 0.5114], ["O", 0.1087, 0.2936, 0.7814], ["Sr", 0.4581, 0.0829, 0.4906], ["Sr", 0.8131, 0.2944, 0.1903], ["O", 0.7003, 0.5185, 0.6078], ["Sr", 0.9043, 0.2937, 0.8929], ["Ge", 0.9042, 0.9795, 0.2626], ["Sr", 0.8618, 0.7347, 0.6937], ["Ge", 0.9408, 0.6764, 0.4754], ["Ge", 0.0121, 0.2814, 0.6609], ["O", 0.1366, 0.9065, 0.5807], ["O", 0.7056, 0.6376, 0.803], ["O", 0.247, 0.1471, 0.4453], ["O", 0.4244, 0.3674, 0.1357], ["O", 0.5637, 0.9748, 0.6218], ["Ge", 0.6596, 0.8284, 0.2444], ["Sr", 0.2187, 0.6205, 0.3251], ["O", 0.9349, 0.4912, 0.9472], ["O", 0.2345, 0.1038, 0.7981], ["Sr", 0.6799, 0.0433, 0.0712], ["O", 0.4759, 0.443, 0.4774], ["O", 0.0494, 0.3833, 0.5694], ["Sr", 0.0711, 0.1289, 0.1055], ["O", 0.2333, 0.5276, 0.9571], ["O", 0.3671, 0.5686, 0.2059], ["Sr", 0.1595, 0.5623, 0.6243], ["O", 0.8379, 0.5896, 0.3996], ["Sr", 0.7121, 0.5098, 0.9711], ["Sr", 0.2164, 0.3943, 0.1007], ["O", 0.211, 0.0333, 0.2338], ["O", 0.4086, 0.1512, 0.2873], ["Sr", 0.8954, 0.6626, 0.2236], ["O", 0.2144, 0.2249, 0.9881], ["Sr", 0.9108, 0.9295, 0.9026], ["Sr", 0.1544, 0.9057, 0.3972], ["O", 0.4855, 0.6955, 0.8345], ["O", 0.9916, 0.324, 0.0866], ["O", 0.8775, 0.0745, 0.1601], ["O", 0.0911, 0.5264, 0.167], ["Sr", 0.5788, 0.3379, 0.6556], ["Sr", 0.628, 0.8521, 0.7657], ["O", 0.609, 0.7222, 0.6035], ["O", 0.1858, 0.254, 0.2513], ["O", 0.6597, 0.1974, 0.7988], ["O", 0.6637, 0.1898, 0.2817], ["O", 0.3876, 0.8817, 0.7606], ["Sr", 0.3902, 0.1871, 0.0862], ["Sr", 0.259, 0.6699, 0.0766], ["O", 0.44, 0.1897, 0.6413], ["Ge", 0.2625, 0.149, 0.3081], ["Sr", 0.1723, 0.9004, 0.7608], ["O", 0.2967, 0.42, 0.6319], ["O", 0.5912, 0.4916, 0.2596], ["O", 0.8762, 0.7937, 0.5028], ["Sr", 0.0675, 0.6368, 0.8903], ["O", 0.3631, 0.9082, 0.4234], ["O", 0.7, 0.9142, 0.9411], ["O", 0.491, 0.5303, 0.6843], ["O", 0.038, 0.1624, 0.5994], ["O", 0.0086, 0.123, 0.8944], ["O", 0.5281, 0.1533, 0.9694], ["Ge", 0.4817, 0.5043, 0.1594], ["Sr", 0.694, 0.887, 0.5009], ["Sr", 0.9617, 0.979, 0.561], ["Sr", 0.7429, 0.1066, 0.6649], ["O", 0.2395, 0.6945, 0.7709], ["O", 0.005, 0.7998, 0.8159], ["O", 0.715, 0.7341, 0.1681], ["Sr", 0.401, 0.5027, 0.8679], ["O", 0.0297, 0.7207, 0.0642], ["O", 0.8609, 0.2839, 0.3897], ["O", 0.9911, 0.0367, 0.3688], ["O", 0.7722, 0.9229, 0.3011], ["O", 0.8461, 0.4874, 0.1397], ["Sr", 0.8488, 0.4312, 0.5302], ["Ge", 0.6165, 0.257, 0.9123], ["Ge", 0.3629, 0.7622, 0.8372], ["Sr", 0.4041, 0.8075, 0.5764], ["O", 0.7366, 0.2879, 0.0024], ["O", 0.8115, 0.9272, 0.6966], ["O", 0.7716, 0.0758, 0.4784], ["O", 0.8742, 0.291, 0.6934], ["O", 0.5266, 0.5615, 0.0396], ["O", 0.5646, 0.9013, 0.1604], ["Ge", 0.3941, 0.4998, 0.5647], ["Ge", 0.0818, 0.8412, 0.1291], ["O", 0.9772, 0.8656, 0.2245], ["O", 0.202, 0.8004, 0.213], ["Ge", 0.6268, 0.6037, 0.6813], ["Sr", 0.0516, 0.2297, 0.4108], ["Sr", 0.5213, 0.3221, 0.335], ["Sr", 0.5727, 0.7633, 0.0141], ["Sr", 0.4599, 0.0693, 0.7818], ["Sr", 0.6289, 0.6001, 0.4169], ["O", 0.0632, 0.6904, 0.4055], ["O", 0.5626, 0.3789, 0.8696]]}, "run_times": ["r²SCAN and HSE06 on the channel's crystal in our DFT code (8 atoms): 26 s on 16 vCPUs (Intel Xeon).", "melt and quench of the insulator on the channel with PET-MAD, 10 runs (219 atoms): 464 to 1,565 s each on 16 vCPUs (AMD EPYC, Intel Xeon).", "r²SCAN relaxation of the stack in our DFT code, 10 runs (219 atoms): 166 to 361 s each on 16 vCPUs (AMD EPYC, Intel Xeon).", "melt, quench and vibrations of the glass with PET-MAD, on its energy's gradient, 6 runs (106 atoms): 3,938 to 4,047 s each on 4 vCPUs (AMD EPYC).", "r²SCAN relaxation of the glass in our DFT code, 6 runs (106 atoms): 134 to 615 s each on 16 vCPUs (AMD EPYC, Intel Xeon).", "levels of the glass in our DFT code, once with HSE06 and twice with dielectric-dependent PBE0, 6 runs (106 atoms): 355 to 1,009 s each on 16 vCPUs (AMD EPYC, Intel Xeon)."]}